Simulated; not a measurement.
{"formula": "K3SbSe3", "space_group": "P2_13", "property": "band gap", "method": {"name": "HSE06, without phonons or spin–orbit coupling, but for the values that name the coupling", "program": "dft", "known_error": "In our tests on 150 semiconductors to which it gave 1 to 4 eV, HSE06 missed the measured gap by 0.3 eV on average, and was up to about 1 eV too narrow in ionic ones."}, "notes": ["HSE06's band edges were sought on its k-mesh, at points where the ground state's bands lie at or near their edges, and where its own levels pointed to a narrower gap. So a place that symmetry doesn't fix is usually taken from those bands, and is only rough.", "The change that spin–orbit coupling makes to the gap is from HSE06 made self-consistent with it.", "In our tests on 16 gaps under 4 eV, HSE06 with the coupling was 0.2 eV narrower than measured on average, and it can be 1 eV narrower in an ionic crystal.", "Coordinates of k are in the reciprocal axes of the conventional cell."], "values": {"band_gap_eV": 3.1, "gap_type": "indirect", "valence_top_at": "near k = (0.33, 0, 0)", "conduction_bottom_at": "near k = (0.47, 0.45, 0.44)", "least_direct_gap_eV": 3.15, "least_direct_gap_at": "near k = (0.39, 0, 0)", "band_gap_with_spin_orbit_eV": 3.0, "gap_type_with_spin_orbit": "indirect, but nearly direct", "least_direct_gap_with_spin_orbit_eV": 3.02}, "structure": {"cell": {"a": 9.711}, "sites": [["K", "4a", 0.0751, 0.0751, 0.0751], ["K", "4a", 0.3138, 0.3138, 0.3138], ["K", "4a", 0.8203, 0.8203, 0.8203], ["Sb", "4a", 0.5313, 0.5313, 0.5313], ["Se", "12b", 0.0023, 0.2215, 0.3936]], "relaxed_in": "r²SCAN+rVV10", "starting_structure": "a measured one from the Crystallography Open Database"}, "ground_state": {"method": "r²SCAN+rVV10", "program": "dft", "energy_above_hull_meV_per_atom": 0, "band_gap_eV": 2.62, "band_gap_with_spin_orbit_eV": 2.53, "magnetic_order": "none"}, "run_times": {"this_property": ["HSE06 single point with band energies (28 atoms, 3×3×3 k-mesh, bands at 6 k-points): 1.9 min on 32 vCPUs (AMD EPYC).", "HSE06 single point with band energies (28 atoms, 4 k-points, bands at 4 k-points): 70 s on 16 vCPUs (AMD EPYC).", "HSE06+SOC single point with band energies (28 atoms, 4 k-points, bands at 4 k-points): 4.7 min on 32 vCPUs (AMD EPYC).", "Together these used 3.8 vCPU-hours."]}}